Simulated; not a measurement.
{"formula": "AuRhSnSe3", "space_group": "Cmcm", "property": "Mössbauer parameters", "of": {"nucleus": "119Sn"}, "method": {"name": "r²SCAN", "program": "dft", "known_error": "In our tests its isomer shifts missed 27 measured ones by 0.12 mm/s on average, and its splittings were typically a quarter off, and too large for tin(II)."}, "notes": ["The parameters are for atoms at rest. Velocities are for the γ ray of 23.87 keV. The splitting has the sign of eQVzz, for the excited level's tabulated quadrupole moment Q of −132 mb (Stone, IAEA, INDC(NDS)-0833, 2021).", "The isomer shift is against CaSnO₃ or SnO₂, from the density at the nucleus by a straight line that is fitted to the measured shifts of 27 sites. How well it ranks similar crystals hasn't been tested.", "Spin–orbit coupling is left out, which can move the gradients at and beside Au and Sn. In our tests it moved some heavy elements' by next to nothing, and Bi's in Bi₂Se₃ by over half."], "structure": {"cell": {"a": 3.803, "b": 14.764, "c": 9.831}, "sites": [["Au", "4c", 0, 0.3168, 0.25], ["Rh", "4a", 0, 0, 0], ["Sn", "4c", 0, 0.6784, 0.25], ["Se", "4c", 0, 0.0442, 0.25], ["Se", "8f", 0, 0.3899, 0.0207]], "relaxed_in": "r²SCAN", "starting_structure": "a calculated one from the Open Quantum Materials Database"}, "values": {"sites": {"Sn": {"isomer_shift_mm_per_s": 2.42, "quadrupole_splitting_mm_per_s": 1.12, "Vzz_1e21_V_per_m2": -12.8, "asymmetry": 0.59, "Vzz_axis": "along b"}}}, "ground_state": {"method": "r²SCAN", "program": "dft", "energy_above_hull_meV_per_atom": 90, "magnetic_order": "none"}, "notes_on_the_results": {"notes": ["By Löwdin's projections, Sn's valence shell holds 1.63 s and 2.16 p electrons, of which the p orbital along the axis of Vzz holds 0.85 electrons, and the two across it 0.66 each on average. These counts move charge from anions to cations, so they compare only between sites with like neighbours, and to about 0.03 electron. In our tests an imbalance of under 0.2 electron followed the gradient poorly. In a few test crystals an s electron was worth about +3.6 mm/s of shift, and a p electron −0.4."]}, "run_times": {"this_property": ["r²SCAN single point with electric field gradients, 2 runs (12 atoms): 10 s (320 k-points) and 25 s (800 k-points) on 16 vCPUs (AMD EPYC).", "r²SCAN single point (12 atoms, 320 k-points): 18 s on 16 vCPUs (AMD EPYC).", "Together these used 14 vCPU-minutes."]}}